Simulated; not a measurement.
{"formula": "MgRh2Al", "space_group": "P4/mmm", "property": "plasma frequency and Fermi velocity", "method": {"name": "r²SCAN", "program": "The DFT code and BoltzTraP2 26.3.1", "known_error": "In our tests on 28 metals, its plasma frequencies missed the measured ones by 13% in the median and were mostly too high, most of all in the magnets Fe and FeSn, at 1.7 and 2.6 times the measured."}, "notes": ["BoltzTraP2 interpolated the bands from 324 irreducible k-points. The sums over the Fermi surface are at 300 K, without spin–orbit coupling. The plasma frequency is Drude's, unscreened. All electrons are taken to have one mean free path λ, which isn't calculated. Correlations that make electrons heavier are left out."], "structure": {"cell": {"a": 3.013, "c": 6.126}, "sites": [["Mg", "1a", 0, 0, 0], ["Rh", "2h", 0.5, 0.5, 0.2657], ["Al", "1b", 0, 0, 0.5]], "relaxed_in": "r²SCAN", "starting_structure": "a calculated one from the Open Quantum Materials Database"}, "values": {"plasma_frequency_eV": 6.0, "rms_fermi_velocity_1e5_m_per_s": 8.42, "resistivity_times_mean_free_path_1e-16_ohm_m2": 11.8, "lowest_plasma_frequency_eV": 5.54, "highest_plasma_frequency_eV": 6.22, "resistivity_times_mean_free_path_along_best_axis_1e-16_ohm_m2": 11.0, "resistivity_times_mean_free_path_along_worst_axis_1e-16_ohm_m2": 14.1}, "ground_state": {"method": "r²SCAN", "program": "dft", "energy_above_hull_meV_per_atom": 0, "magnetic_order": "none"}, "notes_on_the_results": {"notes": ["The plasma frequency is 6.22 eV in the ab plane and 5.54 along c, with a root mean square of 6.00. On their own k-mesh, these sums have 0.27 states per eV and atom at the Fermi level.", "The resistivity times λ is 11.0 × 10⁻¹⁶ Ω m² in the ab plane and 14.1 along c, with a harmonic mean of 11.8."]}, "run_times": {"this_property": ["r²SCAN single point with band energies, 3 runs (4 atoms, 810 k-points): from 8 s (bands at 126 k-points) to 10 s (bands at 320 k-points) on 4 vCPUs (AMD EPYC), summing to 27 s.", "BoltzTraP2, band interpolation and Boltzmann transport, 2 runs (4 atoms): 11 s (6 bands, 324 irreducible k-points) and 14 s (5 bands, 126 irreducible k-points) on 4 vCPUs.", "Together these used 3.5 vCPU-minutes."]}}